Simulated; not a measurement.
{"formula": "TaRh6Ir", "space_group": "P4/mmm", "property": "relaxed structure and formation energy", "method": {"name": "r²SCAN", "program": "our DFT code", "known_error": "On alloys and other crystals with few anions or none in our tests, it missed measured formation enthalpies by 0.05 eV per atom and volumes by 1.5% on average. Its competing phases and elements may have used any of our builds. Put on one zero, their energies agreed within 0.13 meV per atom in nine of ten, but about one magnetic run in fifty ended in another state."}, "notes": ["A learned potential took the relaxation's first steps, and DFT finished it. No distortion of lower symmetry was looked for, except any that an order of spins or orbitals brings, so the crystal may be unstable against one.", "The values with spin–orbit coupling rest on a further run, with no atom moved. All the others leave it out. In our tests on six compounds, our DFT code and VASP differed by 0.01 eV per atom on average in the coupling's effect on the formation energy.", "The hull is built from a list of measured and predicted phases of these elements, in the same method. Most of those were relaxed by a learned potential and then loosely by DFT, which in a few left the potential's cell as it was.", "In our tests the cohesive energies of 22 transition metals missed by 0.4 eV per atom on average, and a compound carries its elements' errors in proportion.", "The states at the Fermi level are averaged over about 0.1 eV.", "A label such as Rh1 counts that element's sites, in the structure's order.", "The formation energy is relative to bcc Ta, fcc Rh and fcc Ir.", "Our list of phases has no other structure of this formula, so none was compared."], "values": {"formation_energy_eV_per_atom": -0.266, "energy_above_hull_meV_per_atom": 78, "cohesive_energy_eV_per_atom": 6.23, "band_gap_eV": 0.0, "states_at_fermi_level_per_eV_per_atom": 1.03, "unenhanced_sommerfeld_coefficient_mJ_per_K2_per_mol_of_atoms": 2.43, "density_g_per_cm3": 14.5, "volume_Å3_per_atom": 14.18, "magnetic_order": "none", "formation_energy_with_spin_orbit_eV_per_atom": -0.277, "band_gap_with_spin_orbit_eV": 0.0, "states_at_fermi_level_with_spin_orbit_per_eV_per_atom": 1.0, "dimensions_of_bonding": 3, "is_polar": false, "nearest_neighbours_Å": {"Rh–Rh": 2.69, "Rh–Ir": 2.71, "Ta–Rh": 2.72}, "neighbours": {"Ta": "12 Rh (4 at 2.72 and 8 at 2.73 Å) [cuboctahedron]", "Rh1": "8 Rh at 2.72 Å, 2 Ta at 2.72 Å and 2 Ir at 2.72 Å [cuboctahedron]", "Rh2": "8 Rh (2 at 2.69, 4 at 2.72 and 2 at 2.74 Å), 2 Ir at 2.71 Å and 2 Ta at 2.73 Å [cuboctahedron]", "Ir": "12 Rh (8 at 2.71 and 4 at 2.72 Å) [cuboctahedron]"}, "shortest_distances_of_other_pairs_Å": {"Ta–Ta": 3.84, "Ir–Ir": 3.84, "Ta–Ir": 3.84}, "lowest_mixture_of_other_formulas": [{"formula": "Rh", "share_of_atoms": 0.5}, {"formula": "Ta2Rh3Ir3", "space_group": "Pmmm", "share_of_atoms": 0.333, "formation_energy_eV_per_atom": -0.706, "structure_is_from": "OQMD"}, {"formula": "TaRh3", "space_group": "Pm-3m", "share_of_atoms": 0.167, "formation_energy_eV_per_atom": -0.649, "structure_is_from": "the Materials Project"}], "energy_above_that_mixture_meV_per_atom": 78}, "structure": {"cell": {"a": 5.434, "c": 3.841}, "sites": [["Ta", "1a", 0, 0, 0], ["Rh", "2f", 0, 0.5, 0], ["Rh", "4k", 0.252, 0.252, 0.5], ["Ir", "1c", 0.5, 0.5, 0]], "relaxed_in": "r²SCAN", "before_relaxation": {"source": "a calculated one from the Alexandria database", "space_group": "P4/mmm", "cell": {"a": 5.485, "c": 3.88}, "sites": [["Ta", "1a", 0, 0, 0], ["Rh", "2f", 0, 0.5, 0], ["Rh", "4k", 0.2517, 0.2517, 0.5], ["Ir", "1c", 0.5, 0.5, 0]]}}, "notes_on_the_results": {"notes": ["No lower state came from starting with parallel or opposed spins."]}, "run_times": {"relaxation_and_ground_state": ["The learned potential PET-MAD, first guess at the structure, which DFT may not use (8 atoms): 13 s on 4 vCPUs (Intel Xeon).", "Our DFT code, r²SCAN single point, 19 runs: from 9 s (8 atoms, 320 k-points, light settings) to 44 s (8 atoms, 300 k-points, spin-polarised, light settings) on 4 vCPUs (Intel Xeon), summing to 7.2 min.", "Our DFT code, r²SCAN single point (16 atoms, 160 k-points, spin-polarised, light settings): 27 s on 16 vCPUs (Intel Xeon).", "Our DFT code, r²SCAN relaxation (8 atoms, 320 k-points, 5 steps): 27 s on 4 vCPUs (Intel Xeon).", "Our DFT code, r²SCAN single point with band energies (8 atoms, 350 k-points, bands at 198 k-points): 30 s on 4 vCPUs (Intel Xeon).", "Our DFT code, r²SCAN single point with density of states (8 atoms, 250 k-points, 2,000-point k-mesh for the density of states): 33 s on 4 vCPUs (Intel Xeon).", "Our DFT code, r²SCAN+SOC single point with density of states (8 atoms, 250 k-points, 2,000-point k-mesh for the density of states): 26 s on 16 vCPUs (Intel Xeon).", "Together these used 50 vCPU-minutes."]}}